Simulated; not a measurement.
{"series": "In in place of Sb at the dislocations of GaSb", "what_changes": "the dislocation", "about": "These values are gathered from the members' own records, and the series may have further members that aren't given here. A pair of members is compared in the methods that have both. The methods disagree on it if two put it in opposite orders, each by more than any stated margin, and it's otherwise too close to tell if one is within that margin. Signs are counted likewise. A percentage is null where the mean size is within the margin. Agreement between methods doesn't show that they're right.", "quantities": [{"quantity": "the binding energy at the best place found, with the Fermi level at mid-gap unless a note says otherwise, in eV (positive for attraction)", "methods_and_checks": ["Plane-wave PAW DFT, on periodic arrays of dislocations 1 to 4 nm apart. r²SCAN relaxed the structures, and the other methods are single points. This kind of calculation missed its small check against measurements. In Si, r²SCAN binds neutral O 44% and neutral B 90% more strongly than measured, and neutral Au 53% more weakly, though measurements average over sites. A weaker check of sites, mostly against images of nitride alloys, passed with 9 of 10: in eight cases in GaN, AlN and diamond (four from one experiment) r²SCAN puts the solute on the observed side of the core, as its size alone would, and in GaN it picks the dislocation that gathers more Al, but not the one that gathers more Mg. Binding energies in other hosts, and the charge levels, are unchecked."], "members": [{"member": "90° Shockley partial (Ga core; double period)", "note": "Its charge is 0 at the core and −2 in the perfect crystal. The guest has left its site and is bonded to Sb, as when it changes places with a neighbour, both at the core and in the perfect crystal. Its record lists doubts.", "r²SCAN": 0.61, "HSE06": 0.72, "dielectric-dependent r²SCAN hybrid": 0.59}, {"member": "90° Shockley partial (Sb core; double period)", "note": "Its charge is −2 at the core and −2 in the perfect crystal. The guest has left its site and is bonded to Sb, as when it changes places with a neighbour, both at the core and in the perfect crystal. In r²SCAN the clean cell would itself take up charge at that Fermi level, so the neutral line isn't the true reference there. Its record lists other doubts.", "r²SCAN": 1.21, "HSE06": 1.32, "dielectric-dependent r²SCAN hybrid": 1.27}, {"member": "30° Shockley partial (Ga core)", "note": "Its charge is 0 at the core and −2 in the perfect crystal. The guest has left its site and is bonded to Sb, as when it changes places with a neighbour, both at the core and in the perfect crystal. Its record lists doubts.", "r²SCAN": 0.34, "HSE06": 0.44, "dielectric-dependent r²SCAN hybrid": 0.33}, {"member": "30° Shockley partial (Sb core)", "note": "Its charge is −2 at the core and −2 in the perfect crystal. The guest has left its site and is bonded to Sb, as when it changes places with a neighbour, both at the core and in the perfect crystal. Its record lists doubts.", "r²SCAN": 0.8, "HSE06": 0.86, "dielectric-dependent r²SCAN hybrid": 0.84}], "agreement": {"margin": 0.03, "all methods": {"on_each_member's_sign": {"agree": 4, "disagree": 0}, "on_each_pair's_order": {"agree": 6, "disagree": 0}}, "HSE06 against r²SCAN": {"on_each_member's_sign": {"agree": 4, "disagree": 0}, "on_each_pair's_order": {"agree": 6, "disagree": 0}, "mean_difference": 0.095, "mean_absolute_difference_as_percent_of_the_mean_size": 12.8, "mean_absolute_difference_in_changes_between_members_as_percent_of_their_mean_size": 5.7}, "dielectric-dependent r²SCAN hybrid against r²SCAN": {"on_each_member's_sign": {"agree": 4, "disagree": 0}, "on_each_pair's_order": {"agree": 6, "disagree": 0}, "mean_difference": 0.0175, "mean_absolute_difference_as_percent_of_the_mean_size": 4.4, "mean_absolute_difference_in_changes_between_members_as_percent_of_their_mean_size": 10.4}}}]}